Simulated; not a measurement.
{"formula": "TaAuZn", "space_group": "P4/nmm", "property": "orbital make-up of the electronic states", "method": {"name": "r²SCAN, with Löwdin's projections of the states", "program": "our DFT code", "known_error": "In our tests on 61 crystals, our DFT code and VASP agreed within 0.05 eV on a centre and 1 point on a share nine times in ten, but another choice of orbitals often changes a share by 10 to 60% of itself, and typically moves a centre by 0.1 eV, or by 0.3 for an early metal's d and 0.7 for a metal's p."}, "notes": ["Our DFT code projects the states on free atoms' orbitals, made orthogonal by Löwdin's method, and our own script averages over energy, so counts and shares are approximate.", "A shell's centre is the mean energy of the middle 80% of its filled states, over all its element's atoms, and its marks are the means around their 10% and 90% points. Its count includes its share of the bonds, so a formally empty shell has one too.", "In our tests against measurement (in arXiv:1505.05245 and arXiv:2007.11150), r²SCAN put the d states of Zn and Cd 1.6 to 3.2 eV too high.", "Energies are from the Fermi level, and states are counted down to −12 eV, or −17 for Ta 5d and Zn 3d. A shell may have gaps between its marks, so its centre is a mean and needn't be a level. Weight in a distant band can pull a mark far out, and the centre too.", "Densities of states are of both spins, and are converged to about 5%, except beside narrow peaks and in dips. Those at the Fermi level are averaged over about 0.1 eV, so beside a steep edge they take in its tail.", "The rest of the states lies in shells that aren't named, such as most elements' outer s, or in no orbital, as between the atoms. Most metals' empty p shells aren't projected on, so their neighbours' counts and shares take in part of that weight.", "These states are calculated without spin–orbit coupling, which would split Au 5d and Ta 5d."], "structure": {"origin_choice": 2, "cell": {"a": 2.895, "c": 11.705}, "sites": [["Ta", "2c", 0.25, 0.25, 0.0948], ["Au", "2c", 0.25, 0.25, 0.7285], ["Zn", "2c", 0.25, 0.25, 0.4282]], "relaxed_in": "r²SCAN", "starting_structure": "a calculated one from the Alexandria database"}, "values": {"filled_shells": {"Ta 5d": {"electrons_per_atom": 4.0, "centre_eV": -2.27, "lower_mark_eV": -5.6, "upper_mark_eV": -0.5}, "Au 5d": {"electrons_per_atom": 9.6, "centre_eV": -5.46, "lower_mark_eV": -7.1, "upper_mark_eV": -3.5}, "Zn 3d": {"electrons_per_atom": 10.0, "centre_eV": -8.02, "lower_mark_eV": -8.6, "upper_mark_eV": -7.1}}, "states_at_the_fermi_level_per_eV_per_atom": 0.36, "mean_states_per_eV_per_atom_in_ranges_from_the_fermi_level": {"−1.5 to 0 eV": 0.53, "−0.3 to 0 eV": 0.42, "0 to 0.3 eV": 0.36, "0 to 1.5 eV": 0.4}, "shares_at_the_fermi_level_percent": {"Ta 5d": 59, "Au 5d": 7, "the rest": 34}, "states_at_the_fermi_level_per_eV_per_atom_of_its_element": {"Ta 5d": 0.63, "Au 5d": 0.074, "Zn 3d": 0.004}}, "ground_state": {"method": "r²SCAN", "program": "our DFT code", "energy_above_hull_meV_per_atom": 66, "magnetic_order": "none"}, "notes_on_the_results": {"notes": ["Within 1.5 eV of the Fermi level the density of states, per eV and atom and averaged over about 0.1 eV, is highest (0.77) at −1.45 eV. Within 1.5 eV of the Fermi level it is lowest (0.27) at +1.00 eV."]}, "run_times": {"this_property": ["Our DFT code, r²SCAN single point with density of states (6 atoms, 432 k-points, 3,174-point k-mesh for the density of states): 36 s on 4 vCPUs (AMD EPYC)."]}}